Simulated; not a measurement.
{"formula": "Ba5Gd8Zn4O21", "space_group": "I4/m", "property": "dielectric response", "method": {"name": "r²SCAN finite displacements for the vibrations and the Born charges, by forces and Berry phases, and HSE06 perturbation theory for the electronic permittivity, at 0 K, in its magnetic order and averaged over that order's domains", "program": "dft", "known_error": "In our tests of this method on magnetic insulators in which HSE06 gave a value, most of them with a U, the electronic permittivity was typically 5% from the measured one (12 crystals, whose mean errors reached 10%), and the static one typically 7% (15, many measured at room temperature, whose mean errors reached 21%)."}, "notes": ["Perturbation theory here doesn't take r²SCAN with spin, so the electronic permittivity is HSE06's, on the same structure.", "The indices and the reflectance, at normal incidence, hold well below the gap and above the vibrations, and the polarisability is by Clausius and Mossotti's relation. A single permittivity is a mean over directions, and the single index and the reflectance follow from the mean electronic permittivity. The principal indices are listed lowest first, and the birefringence is their spread.", "Tensors have x along a and y in the plane of a and b, and a Born tensor is that of the atom at its site's listed position, with a row for each direction of the field. An element's sites are numbered in the structure's order.", "The listed frequencies are harmonic, at Γ and transverse, with each degenerate set given once. Stability away from Γ wasn't calculated.", "The remaining notes are on the crystal's structure and ground state.", "The gap in r²SCAN is typically 20 to 30% too narrow, by our tests.", "r²SCAN can choose the wrong magnetic order, or give one to a crystal that really has none."], "caution": "The crystal's structure or ground state is in some doubt; see the notes after the results.", "structure": {"cell": {"a": 13.901, "c": 5.763}, "sites": [["Ba", "2a", 0, 0, 0], ["Ba", "8h", 0.1383, 0.4663, 0], ["Gd", "8h", 0.167, 0.7525, 0], ["Gd", "8h", 0.3566, 0.5886, 0], ["Zn", "8h", 0.041, 0.2525, 0], ["O", "2b", 0, 0, 0.5], ["O", "8h", 0.0342, 0.6268, 0], ["O", "16i", 0.0465, 0.8214, 0.2474], ["O", "16i", 0.1467, 0.2599, 0.2446]], "relaxed_in": "r²SCAN", "starting_structure": "a measured one from the Crystallography Open Database"}, "values": {"static_permittivity": 20.5, "electronic_permittivity": 4.06, "ionic_permittivity": 16.4, "refractive_index": 2.01, "principal_refractive_indices": [2.01, 2.017, 2.017], "birefringence": 0.006, "reflectance_below_the_gap": 0.113, "electronic_polarisability_Å3_per_formula_unit": 67.1, "static_permittivity_tensor": [[19.4, 0, 0], [0, 19.4, 0], [0, 0, 22.8]], "electronic_permittivity_tensor": [[4.07, 0, 0], [0, 4.07, 0], [0, 0, 4.04]], "born_charges_e": [{"site": "Ba1", "mean": 2.76, "tensor": [[2.62, -0.04, 0], [0.04, 2.62, 0], [0, 0, 3.03]]}, {"site": "Ba2", "mean": 2.75, "tensor": [[2.77, 0.02, 0], [0.06, 2.82, 0], [0, 0, 2.66]]}, {"site": "Gd1", "mean": 3.87, "tensor": [[3.95, -0.32, 0], [-0.28, 3.79, 0], [0, 0, 3.87]]}, {"site": "Gd2", "mean": 3.83, "tensor": [[3.98, 0.06, 0], [-0.05, 3.72, 0], [0, 0, 3.8]]}, {"site": "Zn", "mean": 2.12, "tensor": [[2.3, 0.14, 0], [0.12, 1.7, 0], [0, 0, 2.38]]}, {"site": "O1", "mean": -2.66, "tensor": [[-3.05, 0, 0], [0, -3.05, 0], [0, 0, -1.87]]}, {"site": "O2", "mean": -2.48, "tensor": [[-2.57, -0.01, 0], [0, -2.74, 0], [0, 0, -2.12]]}, {"site": "O3", "mean": -2.57, "tensor": [[-2.68, -0.06, 0.16], [-0.01, -2.29, -0.56], [0.19, -0.57, -2.75]]}, {"site": "O4", "mean": -2.49, "tensor": [[-2.5, -0.25, -0.1], [-0.29, -2.28, -0.11], [-0.11, -0.16, -2.7]]}], "infrared_active_frequencies_cm-1": [75, 78, 88, 93, 100, 112, 112, 138, 145, 169, 176, 188, 199, 223, 231, 234, 257, 270, 299, 312, 326, 375, 383, 416, 421, 449, 498, 560, 584], "permittivity_that_each_adds": [0.73, 0.85, 0.42, 0.24, 0.79, 0.05, 0.14, 0.1, 0.84, 0.08, 0.97, 0.25, 2.22, 1.81, 0.19, 0.78, 0.1, 1.75, 1.6, 2.0, 0.07, 0.01, 0.11, 0.09, 0.13, 0.1, 0.01, 0.0, 0.01], "other_optical_frequencies_cm-1": [62, 65, 73, 82, 87, 92, 98, 99, 118, 120, 121, 129, 133, 134, 135, 142, 150, 153, 161, 163, 172, 183, 187, 188, 210, 210, 222, 236, 238, 263, 278, 282, 287, 289, 292, 306, 309, 320, 334, 339, 346, 357, 396, 413, 440, 448, 455, 457, 481, 483, 524, 551, 561, 579], "highest_polar_longitudinal_frequency_cm-1": 588}, "ground_state": {"method": "r²SCAN", "program": "dft", "energy_above_hull_meV_per_atom": 0, "magnetic_order": "antiferromagnetic", "kind_of_order_is_decided_in_this_method": false}, "notes_on_the_results": {"notes": ["Of the 16.4 that the ions add to the mean permittivity, 2.22 comes from the vibration at 199 cm⁻¹ (kinetic energy 82% O and 16% Zn), 2.00 from that at 312 cm⁻¹ (89% O) and 1.81 from that at 223 cm⁻¹ (41% O, 31% Zn and 26% Gd). The lowest vibration that adds 0.1 or more is at 75 cm⁻¹ (82% Ba and 15% Gd), and adds 0.73. The polar vibrations' mean frequency, weighted by what each adds and taken over inverse squares, is 152 cm⁻¹.", "The lowest optical vibration's kinetic energy is 77% Gd and 14% O, and the highest one's 99% O.", "The structure's symmetry forbids piezoelectricity.", "For comparison, the crystal was relaxed again and calculated wholly in PBEsol. Its volume there is 2.3% smaller. Its gap on the k-mesh is then 2.98 eV. That gives a mean electronic permittivity of 4.86 and a static one of 22.4, with the lowest vibration at 62 cm⁻¹. That relaxation, and any run in PBEsol with phonons or Berry phases, count in this record's times, but not in its values.", "The remaining notes are on the crystal's structure and ground state.", "The magnetic order is undecided, since the lowest states are too close to rank with confidence."]}, "run_times": {"this_property": ["r²SCAN finite-difference Γ-point phonons with their ground state (38 atoms, 24 k-points, spin-polarised): 2.1 h on 16 vCPUs (Intel Xeon).", "r²SCAN single point with Berry-phase polarisation, 69 runs (38 atoms, 4×4×4 k-mesh, spin-polarised): 38 s to 3.5 min each on 16 vCPUs, summing to 2.1 h.", "HSE06 single point (38 atoms, 3×3×3 k-mesh, spin-polarised): 4.9 min on 16 vCPUs (Intel Xeon).", "HSE06 DFPT permittivity and Born charges with their ground state (38 atoms, 3×3×3 k-mesh, further k-points of its own for the field's response, spin-polarised): 60 min on 32 vCPUs (Intel Xeon).", "PBEsol single point, 2 runs (38 atoms, spin-polarised): 14 s (24 k-points) and 53 s (81 k-points) on 16 vCPUs.", "PBEsol relaxation (38 atoms, 24 k-points, spin-polarised, 6 steps): 52 s on 16 vCPUs (Intel Xeon).", "PBEsol single point with band energies, 2 runs (38 atoms, 81 k-points, spin-polarised): 58 s (bands at 26 k-points) and 3.9 min (bands at 66 k-points) on 16 vCPUs.", "PBEsol DFPT Γ-point phonons, permittivity and Born charges with their ground state (38 atoms, 30 k-points, further k-points of its own for the field's response, spin-polarised): 38 min on 16 vCPUs (Intel Xeon).", "Together these used 111 vCPU-hours."]}}